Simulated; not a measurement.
{"formula": "Ba2Pd17", "space_group": "R-3m", "property": "plasma frequency and Fermi velocity", "method": {"name": "r²SCAN", "program": "The DFT code and BoltzTraP2 26.3.1", "known_error": "In our tests on 28 metals, its plasma frequencies missed the measured ones by 13% in the median and were mostly too high, most of all in the magnets Fe and FeSn, at 1.7 and 2.6 times the measured."}, "notes": ["BoltzTraP2 interpolated the bands from 3984 irreducible k-points. The sums over the Fermi surface are at 300 K, without spin–orbit coupling. The plasma frequency is Drude's, unscreened. All electrons are taken to have one mean free path λ, which isn't calculated. Correlations that make electrons heavier are left out."], "values": {"plasma_frequency_eV": 2.37, "rms_fermi_velocity_1e5_m_per_s": 1.77, "resistivity_times_mean_free_path_1e-16_ohm_m2": 17.7, "lowest_plasma_frequency_eV": 2.22, "highest_plasma_frequency_eV": 2.43, "resistivity_times_mean_free_path_along_best_axis_1e-16_ohm_m2": 17.3, "resistivity_times_mean_free_path_along_worst_axis_1e-16_ohm_m2": 18.5}, "structure": {"cell": {"a": 9.274, "c": 13.51}, "sites": [["Ba", "6c", 0, 0, 0.3403], ["Pd", "6c", 0, 0, 0.0989], ["Pd", "9d", 0.5, 0, 0.5], ["Pd", "18f", 0.2924, 0, 0], ["Pd", "18h", 0.1664, 0.8336, 0.1783]], "relaxed_in": "r²SCAN", "starting_structure": "a calculated one from the Alexandria database"}, "ground_state": {"method": "r²SCAN", "program": "dft", "energy_above_hull_meV_per_atom": 23, "magnetic_order": "none"}, "notes_on_the_results": {"notes": ["The plasma frequency is 2.43 eV in the ab plane and 2.22 along c, with a root mean square of 2.37. On their own k-mesh, these sums have 1.21 states per eV and atom at the Fermi level.", "The resistivity times λ is 17.3 × 10⁻¹⁶ Ω m² in the ab plane and 18.5 along c, with a harmonic mean of 17.7."]}, "run_times": {"this_property": ["r²SCAN single point with band energies, 21 runs (19 atoms, 175 k-points): from 19 s (bands at 35 k-points) to 4.6 min (bands at 498 k-points) on 16 vCPUs, summing to 35 min.", "BoltzTraP2, band interpolation and Boltzmann transport, 5 runs (19 atoms, 14 bands): from 3 s (35 irreducible k-points) to 13 s (1,353 irreducible k-points) on 4 vCPUs (Intel Xeon), summing to 32 s.", "BoltzTraP2, band interpolation and Boltzmann transport (19 atoms, 14 bands, 3,984 irreducible k-points): 66 s on 32 vCPUs (AMD EPYC).", "Together these used 10 vCPU-hours."]}}